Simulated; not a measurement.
{"title": "Electromigration barriers: the Al vacancy on CuAl(001)", "crystal": {"formula": "CuAl", "structure": "space group C2/m", "space group": "C2/m (12)", "r²SCAN conventional cell's edges in Å, and its angles": [11.975, 4.066, 6.854, 90.0, 124.883, 90.0]}, "face": "An ideal cut, bare and relaxed, with no search for a reconstruction or segregation. It has Al and Cu outermost. Of this plane's 6 ideal cuts it's the lowest in r²SCAN, at the exact composition. Of the 5 densest lattice planes that were compared, this has the lowest r²SCAN surface energy, as the mean of a cut's two sides. Those cuts are all between whole layers. A face with only part of its top layer wasn't among them, and can be lower.", "method": "Plane-wave PAW DFT, in a periodic slab of 90 atoms, 8.6 Å thick, with its lowest layers held, about 15 Å of vacuum and a dipole correction, at the perfect crystal's lattice at 0 K, with no spin–orbit coupling or zero-point energy. The learned potential PET-MAD proposed the starting structures, and gives none of the values. Structures and vibrations are r²SCAN's, without spin, with 0.25 eV of Gaussian smearing and k-points about 0.18 Å⁻¹ apart. Energies are single points on an interpolated mesh that is twice as fine, extrapolated from 0.15 eV of smearing to none, each with a search for lower electronic and magnetic states at 0.27 Å⁻¹. PBEsol and RPBE take those structures, scaled to their own volumes of the crystal. The smooth cutoff's middle is 450 eV in r²SCAN and 360 eV in the others. The vibrations of form 2, form 3, form 4, the saddle of hop 5 and the saddle of hop 7 were run separately, in 41 minutes on an H100, and aren't among its listed runs.", "lab_check": "This method missed its lab check. The main method differed from 11 measured barriers of a metal's own adatom, on faces of Al, Cu, Ir, Rh and W, by 22% on average (9 too high), and gave no value for 1 more. Our limit for passing is 20%. Vacancies, formation energies and compounds' faces are unchecked.", "our_tests": "In r²SCAN, on pure metals, larger slabs moved 47 defects' easiest barriers on average by 5% of their mean size (0.29 eV at most, and 8 by over 10%), their formation energies by 10% (0.22 eV, and 22), and 39 activation energies by 4% (0.28 eV, and 7). Denser k-points moved barriers and activation energies by under 1% on average, and δD's prefactor by up to twofold. Compounds' faces weren't tested so. A search can miss a lower form or route. ", "about": "As this defect travels it carries 1 Al atom the other way. A migration barrier is the highest saddle of the lowest route found on which the defect advances without end, over the lowest form that has the same atoms, which needn't lie on that route. How much it carries depends on its number too, so the activation energy adds its formation energy, with atoms taken from or given to the bulk. That is an effective energy at 300 °C, with the chemical potentials that the bulk's single defects set at the exact composition. δD is its number per area in equilibrium, with its vibrations' entropy, times its diffusion coefficient and an atom's volume, on a terrace with no steps or thermal expansion. Neither δD nor the activation energy is given where it forms for under 0.15 eV in this slab, since a face with so cheap a defect wouldn't stay as it was cut. Rates are from classical harmonic transition-state theory, with the forms in equilibrium with each other, and are poor for barriers under about 0.15 eV. All methods use r²SCAN's vibrations of all the free atoms, in which any mode under 0.7 THz counts as that, but for a saddle's unstable one. Diffusion is that of a walk on the listed hops. A hop with no prefactor of its own takes that of r²SCAN's limiting one, and a form with no vibrations of its own takes the entropy of r²SCAN's lowest. The walk's count of parallel paths can be threefold off. The temperatures stand for a working chip, an accelerated test and the hottest step in making its wiring, at zero pressure. The current's force isn't calculated here. Lengths are in Å, volumes in Å³, charges in e and moments in μB. Bader charges are rough, and are left out where the program found their basins unstable. In r²SCAN the Al vacancy on (001) rests at 0 K as Cu vacancy and Cu on Al's site, which is 0.21 eV lower, and its barrier counts from there.", "search": {"about": "The potential tried hops of near atoms of either element into an empty site, and of two in a chain where one alone fell back. The defect had to stay within about 5 Å across, with at most three further misplaced atoms or empty sites, and no deeper than 1.6 Å. It sought no saddle over 7 eV. r²SCAN screened the likely hops by single points, and refined the lowest routes by climbing-image elastic bands.", "on the potential": {"forms": 48, "elastic bands": 170}, "in r²SCAN": {"single points": 53, "relaxations": 14, "elastic bands": 13}}, "supercell": [[10.164, -5.9875, 0.0], [10.164, 5.9875, 0.0], [0.0, 0.0, 24.0]], "top layers of the clean face, in r²SCAN": {"Al": {"mean Bader charge": 1.38}, "Cu": {"mean Bader charge": -1.58}}, "forms, with energies over each method's lowest": [{"form": 1, "energy, eV": {"r²SCAN": 0.0, "PBEsol": 0.0, "RPBE": 0.0}, "in r²SCAN": {"parts": [{"part": "Cu vacancy", "site's depth under the top": 0.0, "neighbours": {"Al": "1 at 2.12, 1 at 2.34, 1 at 2.37, 1 at 2.41", "Cu": "1 at 2.29, 2 at 2.57"}, "neighbours in the perfect cell": {"Al": "4 at 2.46, 1 at 2.49", "Cu": "1 at 2.47, 1 at 2.52"}, "neighbours' mean Bader charges": {"Al": 1.24, "Cu": -1.62}}, {"part": "Cu on Al's site", "site's depth under the top": 0.0, "neighbours": {"Cu": "1 at 2.41, 1 at 2.44, 1 at 2.50, 1 at 2.76", "Al": "2 at 2.44, 1 at 2.89"}, "Bader charge": -0.54}], "the parts' distances from each other, from an antisite's lattice site": [2.46], "structure": {"elements, in order": "Al25Cu15Al24Cu25", "positions": [[12.1968, -4.0785, 6.5], [12.1968, -0.1075, 6.7161], [14.2296, -2.124, 6.9322], [12.1968, -3.5173, 9.502], [12.1968, -0.6177, 9.5529], [6.0984, 1.909, 6.5], [16.2624, -0.1075, 6.7161], [8.1312, 3.8635, 6.9322], [6.0984, 2.4702, 9.502], [16.2624, -0.6177, 9.5529], [10.164, 1.909, 6.5], [10.164, 5.88, 6.7161], [12.1968, 3.8635, 6.9322], [10.164, 2.4702, 9.502], [10.164, 5.3698, 9.5529], [14.2296, 1.909, 6.5], [4.0656, -0.1075, 6.7161], [6.0984, -2.124, 6.9322], [14.2296, 2.4702, 9.502], [4.0656, -0.6177, 9.5529], [8.1312, -4.0785, 6.5], [8.1312, -0.1075, 6.7161], [10.164, -2.124, 6.9322], [8.1312, -3.5173, 9.502], [8.1312, -0.6177, 9.5529], [4.0656, 1.7735, 8.177], [2.0328, 0.1287, 8.2455], [14.2296, -2.0675, 9.5274], [8.1312, 1.7735, 8.177], [6.0984, 0.1287, 8.2455], [8.1312, 3.92, 9.5274], [12.1968, 1.7735, 8.177], [10.164, 0.1287, 8.2455], [12.1968, 3.92, 9.5274], [16.2624, 1.7735, 8.177], [14.2296, 0.1287, 8.2455], [6.0984, -2.0675, 9.5274], [10.164, -4.214, 8.177], [18.2952, 0.1287, 8.2455], [10.164, -2.0675, 9.5274], [14.1909, -1.9882, 12.1202], [12.1968, -4.0097, 12.3489], [10.1554, 5.9632, 12.572], [12.1949, -4.4843, 15.0891], [8.1171, 3.9934, 12.0965], [6.09, 2.0124, 12.3469], [4.0714, -0.021, 12.579], [8.1053, 4.7204, 14.9032], [6.1304, 1.4851, 15.0766], [12.2057, 4.0126, 12.081], [10.1643, 2.0062, 12.3547], [8.1543, -0.0287, 12.5877], [12.2002, 4.7146, 14.9269], [10.2308, 1.4835, 15.0223], [6.0946, -1.9932, 12.1192], [14.2275, 1.9862, 12.4087], [12.1912, 0.0753, 12.9567], [6.1228, -1.2848, 14.9329], [14.1563, -1.1769, 14.8548], [10.2151, -1.9869, 12.1018], [8.1299, -3.978, 12.3632], [16.2758, -0.0301, 12.6034], [10.2408, -1.2237, 14.8226], [8.0999, -4.4862, 15.0997], [4.0705, 1.738, 10.8413], [2.0294, 0.1175, 10.8543], [12.2008, -2.1773, 13.8683], [4.0734, 2.2966, 13.9696], [10.154, -5.8849, 15.0605], [8.1383, 1.7363, 10.848], [6.1082, 0.1094, 10.8722], [16.2502, -2.1475, 13.8928], [8.1387, 2.291, 13.9183], [4.0823, 0.0948, 15.0713], [12.2043, 1.695, 10.9], [10.1725, 0.113, 10.8592], [10.1461, 3.8804, 13.8916], [12.1705, 2.38, 13.9157], [8.1957, 0.0989, 15.0768], [16.2526, 1.7397, 10.8611], [14.2277, 0.1152, 10.8783], [4.0726, -2.1055, 13.8793], [16.267, 2.3056, 13.951], [14.1395, 1.2599, 14.7301], [10.1511, -4.2492, 10.8397], [18.2846, 0.1132, 10.8686], [8.1466, -2.123, 13.8902], [10.1498, -3.6997, 13.9458], [16.2439, 0.0822, 15.0718]]}}}, {"form": 2, "energy, eV": {"r²SCAN": 0.11, "PBEsol": 0.1, "RPBE": 0.11}, "in r²SCAN": {"parts": [{"part": "Cu vacancy", "site's depth under the top": 0.0}, {"part": "Cu on Al's site", "site's depth under the top": 0.0}], "the parts' distances from each other, from an antisite's lattice site": [4.59], "its vibrations' entropy over form 1's, in k": 0.1, "its share of these defects at 300 °C": 0.05}}, {"form": 3, "energy, eV": {"r²SCAN": 0.13, "PBEsol": 0.12, "RPBE": 0.12}, "in r²SCAN": {"parts": [{"part": "Cu vacancy", "site's depth under the top": 0.0}, {"part": "Cu on Al's site", "site's depth under the top": 0.2}], "the parts' distances from each other, from an antisite's lattice site": [2.45], "its vibrations' entropy over form 1's, in k": 0.8, "its share of these defects at 300 °C": 0.12}}, {"form": 4, "energy, eV": {"r²SCAN": 0.21, "PBEsol": 0.27, "RPBE": 0.13}, "in r²SCAN": {"parts": [{"part": "Al vacancy", "site's depth under the top": 0.2}], "its vibrations' entropy over form 1's, in k": 0.0, "its share of these defects at 300 °C": 0.01}}, {"form": 5, "energy, eV": {"r²SCAN": 0.33, "PBEsol": 0.37, "RPBE": 0.23}, "in r²SCAN": {"parts": [{"part": "Al vacancy", "site's depth under the top": 0.0}, {"part": "Al on Cu's site", "site's depth under the top": 0.0}, {"part": "Cu on Al's site", "site's depth under the top": 0.2}], "the parts' distances from each other, from an antisite's lattice site": [2.46, 2.77, 2.45], "other atoms far off any site, with that distance": [["Cu", 1.19]]}}, {"form": 6, "energy, eV": {"r²SCAN": 0.37, "PBEsol": 0.35, "RPBE": 0.23}, "in r²SCAN": {"parts": [{"part": "Al vacancy", "site's depth under the top": 0.0}, {"part": "Al on Cu's site", "site's depth under the top": 1.1}, {"part": "Cu on Al's site", "site's depth under the top": 0.2}], "the parts' distances from each other, from an antisite's lattice site": [2.46, 3.82, 2.6], "other atoms far off any site, with that distance": [["Al", 1.17], ["Cu", 1.04], ["Al", 0.96]]}}, {"form": 7, "energy, eV": {"r²SCAN": 0.44, "PBEsol": 0.46, "RPBE": 0.25}, "in r²SCAN": {"parts": [{"part": "Al vacancy", "site's depth under the top": 0.0}, {"part": "Al on Cu's site", "site's depth under the top": 1.1}, {"part": "Cu on Al's site", "site's depth under the top": 0.0}], "the parts' distances from each other, from an antisite's lattice site": [2.46, 4.07, 2.46]}}, {"form": 8, "energy, eV": {"r²SCAN": 0.46, "PBEsol": 0.51, "RPBE": 0.36}, "in r²SCAN": {"parts": [{"part": "Al vacancy", "site's depth under the top": 0.2}, {"part": "Al on Cu's site", "site's depth under the top": 0.0}, {"part": "Cu on Al's site", "site's depth under the top": 0.0}], "the parts' distances from each other, from an antisite's lattice site": [2.45, 2.77, 2.46]}}, {"form": 9, "energy, eV": {"r²SCAN": 0.49, "PBEsol": 0.52, "RPBE": 0.33}, "in r²SCAN": {"parts": [{"part": "Al vacancy", "site's depth under the top": 0.2}, {"part": "Al on Cu's site", "site's depth under the top": 1.1}, {"part": "Cu on Al's site", "site's depth under the top": 0.0}], "the parts' distances from each other, from an antisite's lattice site": [2.6, 3.82, 2.46], "other atoms far off any site, with that distance": [["Al", 0.82]]}}, {"form": 10, "energy, eV": {"r²SCAN": 0.55, "PBEsol": 0.56, "RPBE": 0.4}, "in r²SCAN": {"parts": [{"part": "Cu vacancy", "site's depth under the top": 1.1}, {"part": "Cu on Al's site", "site's depth under the top": 0.0}], "the parts' distances from each other, from an antisite's lattice site": [2.46]}}, {"form": 11, "energy, eV": {"r²SCAN": 0.56, "PBEsol": 0.53, "RPBE": 0.38}, "in r²SCAN": {"parts": [{"part": "Cu vacancy", "site's depth under the top": 0.0}, {"part": "Al on Cu's site", "site's depth under the top": 1.1}, {"part": "Cu on Al's site", "site's depth under the top": 0.0}, {"part": "Cu on Al's site", "site's depth under the top": 0.0}], "the parts' distances from each other, from an antisite's lattice site": [2.47, 2.46, 2.46, 2.46, 2.46, 4.07]}}, {"form": 12, "energy, eV": {"r²SCAN": 0.64, "PBEsol": 0.63, "RPBE": 0.48}, "in r²SCAN": {"parts": [{"part": "Cu vacancy", "site's depth under the top": 1.1}, {"part": "Cu on Al's site", "site's depth under the top": 0.2}], "the parts' distances from each other, from an antisite's lattice site": [2.6], "other atoms far off any site, with that distance": [["Cu", 1.24]]}}, {"form": 13, "energy, eV": {"r²SCAN": 1.06, "PBEsol": 0.95}, "in r²SCAN": {"parts": [{"part": "Cu vacancy", "site's depth under the top": 1.2}, {"part": "Al on Cu's site", "site's depth under the top": 1.1}, {"part": "Cu on Al's site", "site's depth under the top": 0.0}, {"part": "Cu on Al's site", "site's depth under the top": 0.2}], "the parts' distances from each other, from an antisite's lattice site": [2.56, 2.65, 2.43, 2.46, 2.6, 3.82], "other atoms far off any site, with that distance": [["Cu", 1.0], ["Al", 0.68]]}}], "hops, with energies likewise": [{"hop": 1, "from form": 1, "to form": 8, "moves": ["Al goes 1.87 Å, from Al's site to Cu's site"], "saddle, eV": {"r²SCAN": 0.48, "PBEsol": 0.47, "RPBE": 0.39}}, {"hop": 2, "from form": 5, "to form": 3, "moves": ["Al goes 2.04 Å, from Cu's site to Al's site"], "saddle, eV": {"r²SCAN": 0.58, "PBEsol": 0.54, "RPBE": 0.46}}, {"hop": 3, "from form": 3, "to form": 4, "moves": ["Cu goes 2.34 Å, from Al's site to Cu's site"], "saddle, eV": {"r²SCAN": 0.63, "PBEsol": 0.63, "RPBE": 0.51}}, {"hop": 4, "from form": 7, "to form": 10, "moves": ["Al goes 1.85 Å, from Cu's site to Al's site"], "saddle, eV": {"r²SCAN": 0.66, "PBEsol": 0.65, "RPBE": 0.46}}, {"hop": 5, "from form": 8, "to form": 5, "moves": ["Cu goes 2.6 Å, from Al's site to off the sites"], "saddle, eV": {"r²SCAN": 0.72, "PBEsol": 0.78, "RPBE": 0.54}, "r²SCAN Vineyard prefactor from form 1, THz": 3.2}, {"hop": 6, "from form": 9, "to form": 10, "moves": ["Al goes 1.94 Å, from Cu's site to Al's site"], "saddle, eV": {"r²SCAN": 0.77, "PBEsol": 0.77, "RPBE": 0.61}}, {"hop": 7, "from form": 10, "to form": 1, "moves": ["Cu goes 2.66 Å, from Cu's site to Cu's site"], "saddle, eV": {"r²SCAN": 0.79, "PBEsol": 0.74, "RPBE": 0.58}, "r²SCAN Vineyard prefactor from form 1, THz": 22.0}, {"hop": 8, "from form": 6, "to form": 12, "moves": ["Al goes 2.23 Å, from off the sites to Al's site", "Al goes 1.18 Å, from off the sites to Al's site"], "saddle, eV": {"r²SCAN": 0.78, "PBEsol": 0.74, "RPBE": 0.59}}, {"hop": 9, "from form": 7, "to form": 11, "moves": ["Cu goes 2.41 Å, from Cu's site to Al's site"], "saddle, eV": {"r²SCAN": 0.99, "RPBE": 0.7}, "r²SCAN Vineyard prefactor from form 1, THz": 29.0}, {"hop": 10, "from form": 4, "to form": 12, "moves": ["Cu goes 3.24 Å, from Cu's site to off the sites"], "saddle, eV": {"r²SCAN": 1.02, "PBEsol": 1.02, "RPBE": 0.78}}, {"hop": 11, "from form": 13, "to form": 9, "moves": ["Cu goes 2.44 Å, from off the sites to Cu's site"], "saddle, eV": {"r²SCAN": 1.49, "PBEsol": 1.41, "RPBE": 1.06}}, {"hop": 12, "from form": 6, "to form": 13, "moves": ["Cu goes 2.72 Å, from Cu's site to Al's site", "Al goes 1.2 Å, from off the sites to Al's site"], "saddle, eV": {"r²SCAN": 1.8, "PBEsol": 1.68, "RPBE": 1.36}, "r²SCAN Vineyard prefactor from form 1, THz": 2400.0}], "directions": {"along [0-10]": {"the hops in one period of r²SCAN's route, each in some orientation and sense": [9, 9, 4, 7, 1, 5, 2, 3, 3, 2, 5, 1, 7, 4], "limiting hop": {"r²SCAN": 9, "PBEsol": 9, "RPBE": 9}, "migration barrier, eV": {"r²SCAN": 0.99, "RPBE": 0.7}, "each method's limiting saddle over the plain Al vacancy on (001), eV": {"r²SCAN": 0.77, "PBEsol": 0.67, "RPBE": 0.57}, "activation energy, with its formation, eV": {"r²SCAN": 1.93, "PBEsol": 1.88, "RPBE": 1.45, "spread": "0.47 eV, or 27% of their mean size"}, "rates": {"r²SCAN unstable mode, i THz": 1.6, "r²SCAN Vineyard prefactor from form 1, in the fixed cell, THz": 29.0, "log10 of the passages over one such saddle each way, per second, over the number of defects in the lowest form": {"100 °C": {"r²SCAN": 0.1, "PBEsol": 0.7, "RPBE": 4.0, "spread": 3.9}, "300 °C": {"r²SCAN": 4.8, "PBEsol": 5.2, "RPBE": 7.3, "spread": 2.5}, "400 °C": {"r²SCAN": 6.1, "PBEsol": 6.4, "RPBE": 8.2, "spread": 2.1}}}, "log10 of the defect's own diffusion coefficient at 300 °C, in cm²/s": {"r²SCAN": -10.7, "PBEsol": -10.5, "RPBE": -8.4}, "log10 of δD, in cm³/s": {"100 °C": {"r²SCAN": -35.0, "PBEsol": -34.5, "RPBE": -28.7, "spread": 6.3}, "300 °C": {"r²SCAN": -26.0, "PBEsol": -25.7, "RPBE": -22.0, "spread": 4.0}, "400 °C": {"r²SCAN": -23.5, "PBEsol": -23.3, "RPBE": -20.1, "spread": 3.4}}, "limiting saddle, in r²SCAN": {"moving atoms": [{"element": "Cu", "off the straight line": 0.5, "neighbours": {"Al": "1 at 2.37, 1 at 2.41, 1 at 2.43, 1 at 2.62", "Cu": "1 at 2.62, 1 at 2.72"}}], "structure": {"elements, in order": "Al25Cu15Al24Cu25", "positions": [[12.1968, -4.0785, 6.5], [12.1968, -0.1075, 6.7161], [14.2296, -2.124, 6.9322], [12.1968, -3.5173, 9.502], [12.1968, -0.6177, 9.5529], [6.0984, 1.909, 6.5], [16.2624, -0.1075, 6.7161], [8.1312, 3.8635, 6.9322], [6.0984, 2.4702, 9.502], [16.2624, -0.6177, 9.5529], [10.164, 1.909, 6.5], [10.164, 5.88, 6.7161], [12.1968, 3.8635, 6.9322], [10.164, 2.4702, 9.502], [10.164, 5.3698, 9.5529], [14.2296, 1.909, 6.5], [4.0656, -0.1075, 6.7161], [6.0984, -2.124, 6.9322], [14.2296, 2.4702, 9.502], [4.0656, -0.6177, 9.5529], [8.1312, -4.0785, 6.5], [8.1312, -0.1075, 6.7161], [10.164, -2.124, 6.9322], [8.1312, -3.5173, 9.502], [8.1312, -0.6177, 9.5529], [4.0656, 1.7735, 8.177], [2.0328, 0.1287, 8.2455], [14.2296, -2.0675, 9.5274], [8.1312, 1.7735, 8.177], [6.0984, 0.1287, 8.2455], [8.1312, 3.92, 9.5274], [12.1968, 1.7735, 8.177], [10.164, 0.1287, 8.2455], [12.1968, 3.92, 9.5274], [16.2624, 1.7735, 8.177], [14.2296, 0.1287, 8.2455], [6.0984, -2.0675, 9.5274], [10.164, -4.214, 8.177], [18.2952, 0.1287, 8.2455], [10.164, -2.0675, 9.5274], [14.2676, -2.011, 12.1055], [12.2233, -3.9644, 12.3547], [10.1663, 5.9594, 12.5379], [12.1773, -4.3521, 15.1284], [8.1761, 3.9699, 12.1112], [6.108, 2.0002, 12.3704], [4.046, -0.0411, 12.5851], [8.1378, 4.7032, 14.9102], [6.2295, 1.4897, 15.109], [12.1522, 3.97, 12.1186], [10.2001, 1.8068, 12.6142], [8.0703, -0.0412, 12.5734], [12.2006, 4.9441, 14.9268], [12.1079, 2.3624, 14.4316], [6.072, -2.007, 12.0867], [14.2123, 2.0322, 12.3866], [12.3327, -0.0333, 12.6184], [6.1469, -1.2286, 14.8654], [14.1657, -1.1667, 14.8474], [10.1609, -1.9217, 12.1777], [8.0942, -4.0111, 12.3193], [16.2764, -0.0366, 12.5943], [10.0143, -1.8148, 15.256], [8.0925, -4.4467, 15.0875], [4.079, 1.7389, 10.8556], [2.0382, 0.1136, 10.8662], [12.1196, -2.1074, 13.9276], [4.0861, 2.3445, 13.9951], [10.1241, -5.8529, 15.055], [8.1608, 1.7395, 10.8679], [6.0971, 0.1114, 10.8738], [16.2739, -2.142, 13.8962], [8.1822, 2.2914, 13.9378], [4.1345, 0.1643, 15.0622], [12.1827, 1.74, 10.8727], [10.1735, 0.136, 10.8615], [10.2051, 3.9119, 13.844], [10.9485, 0.2562, 14.5939], [8.369, 0.0476, 14.9931], [16.2318, 1.7282, 10.8476], [14.224, 0.114, 10.8833], [4.0154, -2.1217, 13.9519], [16.2461, 2.3017, 13.9184], [14.1909, 1.2598, 14.7387], [10.1625, -4.227, 10.8567], [18.2871, 0.0914, 10.8544], [8.0957, -2.1688, 13.8161], [10.1353, -3.7835, 13.789], [16.2792, 0.0741, 15.0606]]}}}, "across [0-10]": {"the hops in one period of r²SCAN's route, each in some orientation and sense": [12, 11, 6, 7, 1, 5, 2, 3, 10, 8], "limiting hop": {"r²SCAN": 12, "PBEsol": 12, "RPBE": 12}, "migration barrier, eV": {"r²SCAN": 1.8, "PBEsol": 1.68, "RPBE": 1.36, "spread": "0.44 eV, or 27% of their mean size"}, "each method's limiting saddle over the plain Al vacancy on (001), eV": {"r²SCAN": 1.58, "PBEsol": 1.41, "RPBE": 1.22}, "activation energy, with its formation, eV": {"r²SCAN": 2.74, "PBEsol": 2.62, "RPBE": 2.11, "spread": "0.63 eV, or 25% of their mean size"}, "rates": {"r²SCAN unstable mode, i THz": 1.7, "r²SCAN Vineyard prefactor from form 1, in the fixed cell, THz": 2400.0, "doubt": "This prefactor is over a hundred times our hops' median. Higher saddles tend to have larger ones, as they soften more of the vibrations. We haven't tested whether the harmonic approximation holds there, so these rates may be far off.", "log10 of the passages over one such saddle each way, per second, over the number of defects in the lowest form": {"100 °C": {"r²SCAN": -8.9, "PBEsol": -7.3, "RPBE": -3.0, "spread": 5.9}, "300 °C": {"r²SCAN": -0.4, "PBEsol": 0.6, "RPBE": 3.4, "spread": 3.8}, "400 °C": {"r²SCAN": 1.9, "PBEsol": 2.8, "RPBE": 5.2, "spread": 3.3}}}, "log10 of the defect's own diffusion coefficient at 300 °C, in cm²/s": {"r²SCAN": -14.9, "PBEsol": -13.9, "RPBE": -11.1}, "log10 of δD, in cm³/s": {"100 °C": {"r²SCAN": -43.1, "PBEsol": -41.5, "RPBE": -34.6, "spread": 8.5}, "300 °C": {"r²SCAN": -30.2, "PBEsol": -29.2, "RPBE": -24.7, "spread": 5.5}, "400 °C": {"r²SCAN": -26.6, "PBEsol": -25.8, "RPBE": -21.9, "spread": 4.7}}, "limiting saddle, in r²SCAN": {"moving atoms": [{"element": "Cu", "off the straight line": 0.79, "neighbours": {"Al": "1 at 2.34, 2 at 2.49", "Cu": "1 at 2.40, 1 at 2.67, 1 at 2.90"}, "Bader charge": -0.78}, {"element": "Al", "off the straight line": 0.09, "neighbours": {"Cu": "1 at 2.49, 1 at 2.52, 1 at 2.53, 1 at 2.64, 1 at 2.68, 1 at 2.79", "Al": "1 at 2.80, 1 at 2.82, 1 at 2.92, 1 at 3.11"}, "Bader charge": 1.22}], "structure": {"elements, in order": "Al25Cu15Al24Cu25", "positions": [[12.1968, -4.0785, 6.5], [12.1968, -0.1075, 6.7161], [14.2296, -2.124, 6.9322], [12.1968, -3.5173, 9.502], [12.1968, -0.6177, 9.5529], [6.0984, 1.909, 6.5], [16.2624, -0.1075, 6.7161], [8.1312, 3.8635, 6.9322], [6.0984, 2.4702, 9.502], [16.2624, -0.6177, 9.5529], [10.164, 1.909, 6.5], [10.164, 5.88, 6.7161], [12.1968, 3.8635, 6.9322], [10.164, 2.4702, 9.502], [10.164, 5.3698, 9.5529], [14.2296, 1.909, 6.5], [4.0656, -0.1075, 6.7161], [6.0984, -2.124, 6.9322], [14.2296, 2.4702, 9.502], [4.0656, -0.6177, 9.5529], [8.1312, -4.0785, 6.5], [8.1312, -0.1075, 6.7161], [10.164, -2.124, 6.9322], [8.1312, -3.5173, 9.502], [8.1312, -0.6177, 9.5529], [4.0656, 1.7735, 8.177], [2.0328, 0.1287, 8.2455], [14.2296, -2.0675, 9.5274], [8.1312, 1.7735, 8.177], [6.0984, 0.1287, 8.2455], [8.1312, 3.92, 9.5274], [12.1968, 1.7735, 8.177], [10.164, 0.1287, 8.2455], [12.1968, 3.92, 9.5274], [16.2624, 1.7735, 8.177], [14.2296, 0.1287, 8.2455], [6.0984, -2.0675, 9.5274], [10.164, -4.214, 8.177], [18.2952, 0.1287, 8.2455], [10.164, -2.0675, 9.5274], [14.2741, -2.1764, 12.0799], [12.3049, -4.0907, 12.7288], [10.1239, 5.952, 12.5614], [14.262, -2.3089, 15.0891], [8.1459, 3.9792, 12.0862], [6.011, 1.8541, 12.5599], [4.0466, -0.141, 12.4763], [8.1843, 4.7976, 14.8427], [6.1988, 1.8068, 15.2958], [12.2029, 3.9373, 12.0925], [10.1811, 2.0473, 12.3653], [8.151, 0.0047, 12.5885], [12.353, 5.2318, 14.5977], [10.258, 1.3192, 15.0393], [6.068, -2.0305, 12.0837], [14.2404, 1.905, 12.4117], [12.0635, -0.1159, 12.611], [5.8881, -0.764, 14.5905], [14.2038, 1.6087, 15.2252], [10.1133, -1.9807, 12.0713], [8.0744, -3.9228, 12.3522], [16.46, 0.0145, 12.5498], [10.2026, -1.3942, 14.8655], [8.1157, -4.4374, 15.0943], [4.0438, 1.7033, 10.8498], [2.0092, 0.1466, 10.9005], [12.0545, -3.0662, 14.9797], [4.1399, 5.6318, 13.6313], [10.1795, -5.7774, 15.0142], [8.1112, 1.755, 10.872], [6.1042, 0.1285, 10.8592], [16.3215, -2.0746, 13.8124], [8.2149, 2.341, 13.9709], [3.8848, 1.1896, 14.5799], [12.205, 1.711, 10.8544], [10.1572, 0.1341, 10.86], [10.2707, 3.8999, 13.936], [12.2087, 2.249, 13.9815], [8.1147, 0.144, 15.084], [16.2537, 1.7343, 10.8071], [14.2339, 0.0458, 10.9047], [4.0336, -2.1646, 13.8484], [16.2337, 2.3896, 14.0615], [12.3437, -0.1818, 15.0873], [10.1941, -4.2102, 10.9107], [18.3206, 0.1366, 10.8476], [8.0332, -2.0474, 13.8972], [10.0596, -3.6855, 13.7971], [16.2454, 0.1226, 15.0609]]}}}}, "for reference, copper's vacancy on (111), calculated alike": {"migration barrier, eV": {"r²SCAN": 0.74, "RPBE": 0.63}, "activation energy, with its formation, eV": {"r²SCAN": 1.61, "PBEsol": 1.68, "RPBE": 1.35}}, "run_times": ["r²SCAN relaxation of the crystal, and its stresses in each functional, in the DFT code (10 atoms): 344 s on 16 vCPUs (AMD EPYC).", "r²SCAN relaxation of the clean face in the DFT code (18 atoms): 17 s on 16 vCPUs (AMD EPYC).", "r²SCAN relaxation (90 atoms): 50 s on 16 vCPUs (AMD EPYC).", "r²SCAN single point, with a search for lower electronic states, in the DFT code (90 atoms): 356 s on 16 vCPUs (AMD EPYC).", "PBEsol single point, with a search for lower electronic states, in the DFT code (90 atoms): 162 s on 16 vCPUs (AMD EPYC).", "RPBE single point, with a search for lower electronic states, in the DFT code (90 atoms): 139 s on 16 vCPUs (AMD EPYC).", "r²SCAN vibrations in the DFT code, 4 runs (89 to 90 atoms): 70 to 513 s each on one H200.", "search for forms and paths on a learned potential (89 atoms): 1,685 s on 16 vCPUs (AMD EPYC).", "r²SCAN single points on proposed structures in the DFT code, 9 runs (89 atoms): 193 to 328 s each on 16 vCPUs (AMD EPYC).", "r²SCAN relaxation, 12 runs (89 atoms): 9 to 17 s each on one H200.", "r²SCAN relaxation, 2 runs (89 atoms): 11 to 12 s each on one H100.", "r²SCAN climbing-image elastic band in the DFT code, 13 runs (89 atoms): 22 to 50 s each on one H200.", "r²SCAN single point, with a search for lower electronic states, in the DFT code, 24 runs (89 atoms): 20 to 33 s each on one H200.", "PBEsol single point, with a search for lower electronic states, in the DFT code, 25 runs (89 atoms): 13 to 24 s each on one H200.", "RPBE single point, with a search for lower electronic states, in the DFT code, 25 runs (89 atoms): 14 to 22 s each on one H200.", "r²SCAN single point, with a search for lower electronic states, in the DFT code (89 atoms): 27 s on one H100."]}